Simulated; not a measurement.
{"material": "amorphous GeO₂ on InAlAs₂", "family": "amorphous insulators on silicon, germanium and other cubic channels", "design": {"channel": "InAlAs2", "host": "Ge", "guest": "Ge", "share": 0.1, "nitrogen": 0}, "what": "one periodic stack of amorphous GeO₂ and InAlAs₂(001), with two interfaces", "formula": "Al24In24As40Ge52O116", "method": "A stack is periodic, with two abrupt interfaces on InAlAs₂(001), and has no native oxide, interlayer, hydrogen or fixed charge. Both of the channel's faces end in Al and In. The insulator has just enough extra anions to take the electrons of the faces' cut bonds. The channel is an unstrained, ordered cell of eight atoms, and not a random alloy. The insulator was melted and quenched between the faces by the learned potential PET-MAD, with every mass set to 25 u, under restraints that keep the channel whole, its back bonds free of anions, the anions apart and the film unpolarised. Then r²SCAN relaxed it for up to about eight steps at one k-point, with the channel's inner planes held, and lined up the two sides by the potentials at their atoms. The insulator's edges are medians over 6 cells of the glass alone, which PET-MAD quenched and r²SCAN relaxed. They are from PBE0 with 1/ε∞ of exact exchange, in one snapshot of PET-MAD's zero-point and 300 K vibrations. The channel's edges are HSE06's at r²SCAN's lattice, with the valence edge raised as spin–orbit coupling raises r²SCAN's. The code is our DFT code, but for the channel's lattice and spin–orbit shift and the glass's ε∞, which are VASP's.", "check_against_measurements": {"summary": "This method failed its check, against internal photoemission from one group on 12 channels and photoemission from seven groups on silicon. Between channels, a change in the insulator's conduction edge over the channel's valence edge was 0.68 eV off (root mean square), where 0.5 was allowed and predicting no change gives 0.70. A change of insulator was 0.69 eV off for electrons, against 0.64, and 0.87 for holes, against 0.92. Without silica, both were about twice as far off as predicting no change. Against internal photoemission, the conduction edges of insulators other than silica lay 0.5 eV too low on silicon, on average, and 0.5 eV too high on germanium. Barriers for holes were 0.7 eV too high on average, and Al₂O₃'s and HfO₂'s on silicon 0.9 to 2.3 eV too high. Nine of the alloy channels weren't compared, SiGe among them. The channel's gap, which the barrier for electrons subtracts, is unchecked, as are the density, the permittivity and the bonds.", "properties": {}}, "caveats": ["The potential feels no long-range field, and it sets where the ions near the interface end up, and so the interface's dipole. Melting eight pairs again in r²SCAN moved their mean barriers by up to 0.7 eV, and the standard errors leave that out.", "A stack has a gap if r²SCAN gives it over 0.3 eV at its one k-point. The others are averaged in, and the mean is unsound if they are the majority.", "By our own rule, a cell is partly crystallised if its cations' strongest Bragg peak is over half a perfect crystal's. Glassy ones have 0.15 to 0.4 of it, and some lie between.", "The hybrid's gaps of these glasses can miss those of real films by about 2 eV either way. Silica's is 9.9 eV against a measured 8.9 (Afanas'ev and Stesmans, 2000)."], "this_stack": {"electron_barrier_ev": 0.266, "hole_barrier_ev": 5.018, "r2scan_gap_at_one_k_point_ev": 1.118}, "mean_of_all_stacks": {"electron_barrier_ev": 0.67, "hole_barrier_ev": 4.614, "percent_with_a_gap": 50.0}, "partly_crystallised": false, "strongest_bragg_peak_of_the_cations": 0.134, "mean_atom_of_the_channel_faces": {"bonds_to_insulator_anions": 2.062, "bonds_to_insulator_cations": 0.188, "bonds_along_the_face": 0.0, "share_with_under_four_bonds": 0.125}, "largest_force_left_ev_angstrom": 0.143, "quench_ps": 14.4, "structure_from_learned_potential": {"lattice_angstrom": [[11.771, 0.0, 0.0], [0.0, 11.771, 0.0], [0.0, 0.0, 34.467]], "sites_fractional": [["Al", 0.0375, 0.9731, 0.4303], ["In", 0.2815, 0.2881, 0.4145], ["Al", 0.0075, 0.5286, 0.421], ["In", 0.257, 0.7387, 0.4228], ["Al", 0.5234, 0.067, 0.4423], ["In", 0.7448, 0.2155, 0.4139], ["Al", 0.5212, 0.4772, 0.4374], ["In", 0.7192, 0.7491, 0.4277], ["As", 0.1113, 0.3873, 0.3812], ["As", 0.4, 0.1289, 0.3846], ["As", 0.1321, 0.8706, 0.3784], ["As", 0.4061, 0.6167, 0.3868], ["As", 0.6178, 0.3726, 0.384], ["As", 0.9134, 0.1089, 0.3853], ["As", 0.5993, 0.8847, 0.3853], ["As", 0.8737, 0.641, 0.383], ["Al", 0.003, 0.2495, 0.3415], ["In", 0.2599, 0.0086, 0.341], ["Al", 0.0003, 0.753, 0.3408], ["In", 0.2583, 0.5109, 0.3414], ["Al", 0.5038, 0.2516, 0.3401], ["In", 0.7515, 0.9931, 0.3445], ["Al", 0.5039, 0.752, 0.3424], ["In", 0.7514, 0.5036, 0.3417], ["As", 0.1142, 0.125, 0.2988], ["As", 0.3858, 0.375, 0.2988], ["As", 0.1142, 0.625, 0.2988], ["As", 0.3858, 0.875, 0.2988], ["As", 0.6142, 0.125, 0.2988], ["As", 0.8858, 0.375, 0.2988], ["As", 0.6142, 0.625, 0.2988], ["As", 0.8858, 0.875, 0.2988], ["Al", 0.0, 0.0, 0.2561], ["In", 0.25, 0.25, 0.2561], ["Al", 0.0, 0.5, 0.2561], ["In", 0.25, 0.75, 0.2561], ["Al", 0.5, 0.0, 0.2561], ["In", 0.75, 0.25, 0.2561], ["Al", 0.5, 0.5, 0.2561], ["In", 0.75, 0.75, 0.2561], ["As", 0.1142, 0.375, 0.2134], ["As", 0.3858, 0.125, 0.2134], ["As", 0.1142, 0.875, 0.2134], ["As", 0.3858, 0.625, 0.2134], ["As", 0.6142, 0.375, 0.2134], ["As", 0.8858, 0.125, 0.2134], ["As", 0.6142, 0.875, 0.2134], ["As", 0.8858, 0.625, 0.2134], ["Al", 0.0, 0.25, 0.1708], ["In", 0.25, 0.0, 0.1708], ["Al", 0.0, 0.75, 0.1708], ["In", 0.25, 0.5, 0.1708], ["Al", 0.5, 0.25, 0.1708], ["In", 0.75, 0.0, 0.1708], ["Al", 0.5, 0.75, 0.1708], ["In", 0.75, 0.5, 0.1708], ["As", 0.1142, 0.125, 0.1281], ["As", 0.3858, 0.375, 0.1281], ["As", 0.1142, 0.625, 0.1281], ["As", 0.3858, 0.875, 0.1281], ["As", 0.6142, 0.125, 0.1281], ["As", 0.8858, 0.375, 0.1281], ["As", 0.6142, 0.625, 0.1281], ["As", 0.8858, 0.875, 0.1281], ["Al", 0.9985, 0.0074, 0.0844], ["In", 0.2509, 0.249, 0.0823], ["Al", 0.9978, 0.5034, 0.0878], ["In", 0.2503, 0.7535, 0.0833], ["Al", 0.4931, 0.0025, 0.0853], ["In", 0.7485, 0.2528, 0.0847], ["Al", 0.4922, 0.504, 0.0834], ["In", 0.7457, 0.7555, 0.0857], ["As", 0.1094, 0.3918, 0.0435], ["As", 0.4029, 0.1346, 0.0405], ["As", 0.1089, 0.881, 0.0424], ["As", 0.3911, 0.6367, 0.0387], ["As", 0.607, 0.3729, 0.0429], ["As", 0.8967, 0.1466, 0.0388], ["As", 0.6049, 0.8732, 0.0421], ["As", 0.888, 0.6299, 0.0475], ["Al", 0.9677, 0.3257, 0.9954], ["In", 0.251, 0.0156, 0.0066], ["Al", 0.0043, 0.7383, 0.0008], ["In", 0.2205, 0.5437, 0.0007], ["Al", 0.5648, 0.277, 0.9794], ["In", 0.7403, 0.016, 0.0112], ["Al", 0.5336, 0.7317, 0.9898], ["In", 0.7323, 0.5242, 0.0095], ["O", 0.1876, 0.3589, 0.5795], ["O", 0.0478, 0.1769, 0.8883], ["Ge", 0.7773, 0.3636, 0.9314], ["Ge", 0.7025, 0.2004, 0.5732], ["O", 0.62, 0.5998, 0.4473], ["O", 0.2333, 0.2747, 0.4719], ["O", 0.6422, 0.1436, 0.9743], ["O", 0.6663, 0.0833, 0.4368], ["O", 0.8555, 0.4101, 0.9734], ["O", 0.2379, 0.7525, 0.8114], ["Ge", 0.4745, 0.2086, 0.7878], ["O", 0.5839, 0.2538, 0.5496], ["Ge", 0.9254, 0.5336, 0.5056], ["O", 0.9262, 0.9316, 0.6108], ["Ge", 0.8588, 0.9322, 0.7681], ["O", 0.5343, 0.1046, 0.8179], ["Ge", 0.9002, 0.3042, 0.6205], ["Ge", 0.1331, 0.4727, 0.5518], ["O", 0.1255, 0.0698, 0.4534], ["O", 0.4821, 0.1879, 0.4707], ["O", 0.0084, 0.6655, 0.625], ["O", 0.1152, 0.5087, 0.6776], ["O", 0.6245, 0.4917, 0.8349], ["O", 0.0388, 0.5758, 0.8252], ["O", 0.7732, 0.7337, 0.5738], ["O", 0.9874, 0.4618, 0.5452], ["O", 0.9293, 0.231, 0.6637], ["O", 0.5121, 0.5081, 0.7606], ["Ge", 0.5586, 0.0392, 0.8629], ["O", 0.2768, 0.8851, 0.9437], ["O", 0.4216, 0.966, 0.7326], ["Ge", 0.6264, 0.5665, 0.6851], ["O", 0.7982, 0.0123, 0.6661], ["O", 0.5783, 0.4235, 0.4832], ["O", 0.3013, 0.4934, 0.9508], ["O", 0.235, 0.7427, 0.6329], ["Ge", 0.3223, 0.3221, 0.8554], ["Ge", 0.1361, 0.1736, 0.4879], ["O", 0.1029, 0.0805, 0.8188], ["O", 0.6686, 0.6116, 0.638], ["O", 0.6497, 0.925, 0.8562], ["O", 0.7734, 0.0547, 0.7814], ["O", 0.6811, 0.6627, 0.7189], ["Ge", 0.942, 0.162, 0.542], ["Ge", 0.045, 0.9503, 0.5818], ["O", 0.4461, 0.0528, 0.5375], ["O", 0.213, 0.6069, 0.8768], ["Ge", 0.3722, 0.7856, 0.6203], ["O", 0.171, 0.0895, 0.7318], ["O", 0.1295, 0.6692, 0.7415], ["O", 0.0456, 0.4263, 0.8906], ["O", 0.2846, 0.4818, 0.7331], ["O", 0.4023, 0.7917, 0.5204], ["O", 0.8081, 0.2656, 0.7426], ["O", 0.8822, 0.6532, 0.7692], ["O", 0.4775, 0.566, 0.6861], ["Ge", 0.6558, 0.5434, 0.4943], ["O", 0.98, 0.2296, 0.5855], ["O", 0.1015, 0.819, 0.5682], ["Ge", 0.4027, 0.8624, 0.9156], ["Ge", 0.0593, 0.7479, 0.4726], ["O", 0.4923, 0.8158, 0.9516], ["Ge", 0.2374, 0.756, 0.7607], ["Ge", 0.7215, 0.1208, 0.9308], ["O", 0.4498, 0.9909, 0.8933], ["O", 0.0942, 0.6413, 0.4357], ["O", 0.9002, 0.8108, 0.9744], ["Ge", 0.1436, 0.5269, 0.7272], ["O", 0.1891, 0.464, 0.505], ["O", 0.8317, 0.7738, 0.6574], ["O", 0.9372, 0.4454, 0.6263], ["O", 0.2124, 0.3985, 0.8332], ["Ge", 0.8442, 0.1515, 0.695], ["O", 0.3235, 0.1774, 0.845], ["Ge", 0.1292, 0.7055, 0.5998], ["Ge", 0.3112, 0.6803, 0.848], ["O", 0.3968, 0.5353, 0.5218], ["O", 0.836, 0.8233, 0.8915], ["O", 0.3333, 0.1683, 0.5996], ["O", 0.9904, 0.0205, 0.5412], ["O", 0.309, 0.983, 0.8013], ["O", 0.7818, 0.5211, 0.5188], ["Ge", 0.4335, 0.9515, 0.6833], ["O", 0.1993, 0.7928, 0.4767], ["O", 0.8932, 0.5888, 0.6944], ["Ge", 0.4807, 0.9201, 0.5152], ["O", 0.6347, 0.1388, 0.8911], ["O", 0.6367, 0.6363, 0.981], ["O", 0.0381, 0.4564, 0.754], ["Ge", 0.4837, 0.189, 0.52], ["O", 0.1031, 0.6535, 0.9809], ["Ge", 0.9864, 0.5518, 0.6573], ["O", 0.7587, 0.7443, 0.4876], ["Ge", 0.1265, 0.5019, 0.8567], ["O", 0.394, 0.7653, 0.8774], ["O", 0.8735, 0.038, 0.8599], ["O", 0.0007, 0.2257, 0.5006], ["Ge", 0.0726, 0.9778, 0.7288], ["Ge", 0.9072, 0.9026, 0.6603], ["O", 0.7956, 0.1671, 0.5354], ["Ge", 0.7964, 0.9095, 0.8522], ["Ge", 0.3276, 0.4166, 0.4972], ["Ge", 0.7459, 0.4066, 0.8384], ["O", 0.1435, 0.0324, 0.6071], ["O", 0.3142, 0.0227, 0.6641], ["O", 0.061, 0.2958, 0.9595], ["O", 0.8209, 0.8457, 0.8081], ["Ge", 0.2384, 0.0569, 0.837], ["O", 0.0298, 0.9305, 0.9185], ["O", 0.6752, 0.4272, 0.6944], ["O", 0.4391, 0.8123, 0.6645], ["O", 0.573, 0.2691, 0.7547], ["O", 0.1779, 0.0862, 0.9576], ["O", 0.4234, 0.3853, 0.8867], ["O", 0.2092, 0.8882, 0.7395], ["O", 0.9341, 0.2249, 0.8132], ["Ge", 0.8955, 0.887, 0.9323], ["O", 0.4792, 0.9434, 0.4661], ["O", 0.3971, 0.578, 0.8256], ["O", 0.5522, 0.0315, 0.6698], ["O", 0.8262, 0.8457, 0.7266], ["O", 0.9385, 0.4707, 0.4606], ["O", 0.0067, 0.9241, 0.7709], ["O", 0.2434, 0.2964, 0.9062], ["O", 0.3592, 0.1739, 0.76], ["O", 0.1942, 0.1383, 0.5342], ["Ge", 0.2593, 0.2393, 0.5637], ["O", 0.7887, 0.9933, 0.9467], ["Ge", 0.1688, 0.978, 0.9246], ["Ge", 0.6636, 0.999, 0.6398], ["O", 0.9883, 0.6694, 0.5087], ["Ge", 0.4062, 0.5686, 0.7309], ["O", 0.7974, 0.4255, 0.8858], ["O", 0.7582, 0.3029, 0.6045], ["Ge", 0.4402, 0.6625, 0.5414], ["O", 0.4363, 0.3402, 0.8139], ["O", 0.3696, 0.7073, 0.7433], ["O", 0.0363, 0.906, 0.6842], ["O", 0.6666, 0.0776, 0.5979], ["O", 0.6388, 0.86, 0.6242], ["O", 0.9753, 0.8617, 0.4563], ["O", 0.6387, 0.3668, 0.947], ["O", 0.3782, 0.4244, 0.4491], ["O", 0.7015, 0.1939, 0.6853], ["O", 0.4401, 0.6814, 0.5917], ["Ge", 0.6715, 0.3005, 0.7197], ["Ge", 0.9875, 0.1255, 0.8459], ["O", 0.3713, 0.2991, 0.5317], ["O", 0.1872, 0.5959, 0.5722], ["O", 0.6147, 0.8894, 0.5366], ["O", 0.2221, 0.9732, 0.8776], ["Ge", 0.2891, 0.0312, 0.6147], ["Ge", 0.9523, 0.5337, 0.7867], ["Ge", 0.4973, 0.4827, 0.8101], ["Ge", 0.2991, 0.033, 0.7527], ["Ge", 0.8264, 0.6927, 0.7244], ["Ge", 0.3582, 0.3724, 0.9333], ["O", 0.8287, 0.2225, 0.9274], ["O", 0.7097, 0.2689, 0.8215], ["O", 0.4253, 0.2799, 0.964], ["O", 0.8447, 0.4452, 0.8036], ["Ge", 0.0932, 0.2994, 0.9119], ["O", 0.3623, 0.9151, 0.5938], ["Ge", 0.6974, 0.7683, 0.5317], ["O", 0.5923, 0.6458, 0.5296], ["Ge", 0.7269, 0.7409, 0.6226], ["Ge", 0.8058, 0.1992, 0.7898], ["O", 0.9286, 0.0682, 0.7249]]}, "structure_after_r2scan": {"lattice_angstrom": [[11.771, 0.0, 0.0], [0.0, 11.771, 0.0], [0.0, 0.0, 34.467]], "sites_fractional": [["Al", 0.0214, 0.9621, 0.429], ["In", 0.271, 0.2747, 0.4142], ["Al", 0.9994, 0.5181, 0.4212], ["In", 0.2471, 0.7313, 0.4251], ["Al", 0.5178, 0.0518, 0.4427], ["In", 0.7375, 0.2086, 0.4172], ["Al", 0.5077, 0.4676, 0.4364], ["In", 0.7152, 0.7384, 0.4285], ["As", 0.1064, 0.3801, 0.3815], ["As", 0.3968, 0.1217, 0.385], ["As", 0.128, 0.8635, 0.3791], ["As", 0.3992, 0.6139, 0.3886], ["As", 0.6141, 0.3647, 0.385], ["As", 0.9054, 0.106, 0.3861], ["As", 0.5979, 0.88, 0.3871], ["As", 0.869, 0.6347, 0.3834], ["Al", 0.998, 0.2449, 0.3413], ["In", 0.2549, 0.0032, 0.3411], ["Al", 0.9963, 0.7486, 0.3407], ["In", 0.2539, 0.5064, 0.3419], ["Al", 0.4999, 0.2475, 0.3403], ["In", 0.7469, 0.99, 0.3441], ["Al", 0.5016, 0.7492, 0.3429], ["In", 0.7459, 0.4976, 0.3417], ["As", 0.1142, 0.125, 0.2988], ["As", 0.3858, 0.375, 0.2988], ["As", 0.1142, 0.625, 0.2988], ["As", 0.3858, 0.875, 0.2988], ["As", 0.6142, 0.125, 0.2988], ["As", 0.8858, 0.375, 0.2988], ["As", 0.6142, 0.625, 0.2988], ["As", 0.8858, 0.875, 0.2988], ["Al", 0.0, 0.0, 0.2561], ["In", 0.25, 0.25, 0.2561], ["Al", 0.0, 0.5, 0.2561], ["In", 0.25, 0.75, 0.2561], ["Al", 0.5, 0.0, 0.2561], ["In", 0.75, 0.25, 0.2561], ["Al", 0.5, 0.5, 0.2561], ["In", 0.75, 0.75, 0.2561], ["As", 0.1142, 0.375, 0.2134], ["As", 0.3858, 0.125, 0.2134], ["As", 0.1142, 0.875, 0.2134], ["As", 0.3858, 0.625, 0.2134], ["As", 0.6142, 0.375, 0.2134], ["As", 0.8858, 0.125, 0.2134], ["As", 0.6142, 0.875, 0.2134], ["As", 0.8858, 0.625, 0.2134], ["Al", 0.0, 0.25, 0.1708], ["In", 0.25, 0.0, 0.1708], ["Al", 0.0, 0.75, 0.1708], ["In", 0.25, 0.5, 0.1708], ["Al", 0.5, 0.25, 0.1708], ["In", 0.75, 0.0, 0.1708], ["Al", 0.5, 0.75, 0.1708], ["In", 0.75, 0.5, 0.1708], ["As", 0.1142, 0.125, 0.1281], ["As", 0.3858, 0.375, 0.1281], ["As", 0.1142, 0.625, 0.1281], ["As", 0.3858, 0.875, 0.1281], ["As", 0.6142, 0.125, 0.1281], ["As", 0.8858, 0.375, 0.1281], ["As", 0.6142, 0.625, 0.1281], ["As", 0.8858, 0.875, 0.1281], ["Al", 0.0013, 0.0026, 0.085], ["In", 0.2523, 0.2474, 0.0834], ["Al", 0.0009, 0.4999, 0.0876], ["In", 0.2502, 0.7534, 0.0834], ["Al", 0.4929, 0.0019, 0.0853], ["In", 0.7497, 0.2503, 0.0859], ["Al", 0.4937, 0.5022, 0.0837], ["In", 0.7467, 0.7536, 0.0859], ["As", 0.1112, 0.3849, 0.043], ["As", 0.4028, 0.1358, 0.0407], ["As", 0.1063, 0.8764, 0.0404], ["As", 0.3916, 0.6341, 0.0389], ["As", 0.6071, 0.3664, 0.0434], ["As", 0.8949, 0.1389, 0.0406], ["As", 0.6021, 0.867, 0.0418], ["As", 0.8892, 0.6262, 0.0477], ["Al", 0.9682, 0.3042, 0.9987], ["In", 0.2481, 0.0187, 0.0078], ["Al", 0.0025, 0.7282, 0.9995], ["In", 0.2217, 0.5393, 0.0018], ["Al", 0.5701, 0.2684, 0.9807], ["In", 0.741, 0.0079, 0.0124], ["Al", 0.5356, 0.7223, 0.991], ["In", 0.736, 0.5161, 0.0107], ["O", 0.1706, 0.3445, 0.58], ["O", 0.0584, 0.1495, 0.8886], ["Ge", 0.7821, 0.3481, 0.9323], ["Ge", 0.6841, 0.1736, 0.5732], ["O", 0.6099, 0.5885, 0.4479], ["O", 0.2199, 0.2577, 0.4723], ["O", 0.6488, 0.1359, 0.9754], ["O", 0.6605, 0.0789, 0.4428], ["O", 0.8623, 0.389, 0.9738], ["O", 0.2295, 0.7223, 0.8152], ["Ge", 0.4671, 0.1845, 0.792], ["O", 0.5573, 0.2223, 0.5547], ["Ge", 0.9117, 0.5213, 0.5052], ["O", 0.9013, 0.9223, 0.6237], ["Ge", 0.8607, 0.9271, 0.765], ["O", 0.528, 0.0752, 0.8187], ["Ge", 0.8768, 0.2686, 0.6223], ["Ge", 0.1177, 0.4572, 0.5511], ["O", 0.1135, 0.0507, 0.4545], ["O", 0.4644, 0.1678, 0.4722], ["O", 0.9956, 0.6199, 0.6285], ["O", 0.1048, 0.4656, 0.6828], ["O", 0.6066, 0.4684, 0.8422], ["O", 0.0183, 0.5358, 0.832], ["O", 0.7593, 0.7087, 0.5749], ["O", 0.9717, 0.4493, 0.5455], ["O", 0.8956, 0.179, 0.6625], ["O", 0.5082, 0.4733, 0.7658], ["Ge", 0.5519, 0.0087, 0.864], ["O", 0.2655, 0.8362, 0.9372], ["O", 0.4181, 0.9532, 0.7294], ["Ge", 0.6201, 0.5365, 0.6879], ["O", 0.7501, 0.9672, 0.6707], ["O", 0.5618, 0.4102, 0.4829], ["O", 0.2995, 0.4795, 0.9519], ["O", 0.2147, 0.7169, 0.6346], ["Ge", 0.3091, 0.2901, 0.8601], ["Ge", 0.122, 0.1563, 0.4881], ["O", 0.0965, 0.0704, 0.8165], ["O", 0.6568, 0.5783, 0.6403], ["O", 0.6527, 0.9037, 0.8566], ["O", 0.7828, 0.0461, 0.7868], ["O", 0.6768, 0.6314, 0.7223], ["Ge", 0.9229, 0.1397, 0.5427], ["Ge", 0.0096, 0.9297, 0.5897], ["O", 0.425, 0.0285, 0.5386], ["O", 0.1992, 0.5741, 0.88], ["Ge", 0.3492, 0.7626, 0.62], ["O", 0.1697, 0.045, 0.7306], ["O", 0.1268, 0.6257, 0.7467], ["O", 0.0409, 0.3935, 0.9], ["O", 0.2792, 0.4406, 0.7366], ["O", 0.3866, 0.77, 0.5192], ["O", 0.7989, 0.2602, 0.7494], ["O", 0.8865, 0.6306, 0.7715], ["O", 0.4716, 0.5321, 0.6906], ["Ge", 0.6425, 0.5276, 0.4939], ["O", 0.9617, 0.2103, 0.5858], ["O", 0.0595, 0.7961, 0.5758], ["Ge", 0.3985, 0.825, 0.9141], ["Ge", 0.0443, 0.7373, 0.4724], ["O", 0.4926, 0.8003, 0.951], ["Ge", 0.2361, 0.7118, 0.7649], ["Ge", 0.7171, 0.1044, 0.9306], ["O", 0.4339, 0.9497, 0.8869], ["O", 0.0863, 0.6296, 0.4371], ["O", 0.8912, 0.7863, 0.9721], ["Ge", 0.1363, 0.4832, 0.7323], ["O", 0.1737, 0.4458, 0.5046], ["O", 0.8185, 0.7369, 0.6586], ["O", 0.916, 0.4047, 0.6341], ["O", 0.1945, 0.3614, 0.8382], ["Ge", 0.8033, 0.1018, 0.6912], ["O", 0.3154, 0.1452, 0.8486], ["Ge", 0.1061, 0.6797, 0.6025], ["Ge", 0.2997, 0.6436, 0.8515], ["O", 0.3783, 0.5128, 0.5239], ["O", 0.8471, 0.8087, 0.8881], ["O", 0.3085, 0.1472, 0.6007], ["O", 0.9542, 0.9946, 0.5481], ["O", 0.2986, 0.9569, 0.8003], ["O", 0.7684, 0.506, 0.5186], ["Ge", 0.4117, 0.9322, 0.68], ["O", 0.1824, 0.7847, 0.4791], ["O", 0.8859, 0.5527, 0.6987], ["Ge", 0.4648, 0.899, 0.5151], ["O", 0.6133, 0.1097, 0.8951], ["O", 0.6372, 0.6253, 0.9819], ["O", 0.0285, 0.4198, 0.7601], ["Ge", 0.462, 0.1652, 0.5212], ["O", 0.1039, 0.6453, 0.9801], ["Ge", 0.9773, 0.5105, 0.6619], ["O", 0.7452, 0.7329, 0.4898], ["Ge", 0.1118, 0.4654, 0.8627], ["O", 0.3975, 0.7173, 0.8787], ["O", 0.8749, 0.0221, 0.8608], ["O", 0.9838, 0.2005, 0.5014], ["Ge", 0.0915, 0.9176, 0.7285], ["Ge", 0.8827, 0.8681, 0.6721], ["O", 0.7776, 0.1585, 0.5345], ["Ge", 0.7994, 0.8949, 0.8497], ["Ge", 0.3122, 0.3963, 0.4968], ["Ge", 0.734, 0.3912, 0.8432], ["O", 0.1172, 0.0142, 0.6088], ["O", 0.2863, 0.9963, 0.6639], ["O", 0.0541, 0.2419, 0.9648], ["O", 0.8178, 0.8367, 0.8039], ["Ge", 0.2264, 0.0294, 0.8368], ["O", 0.0248, 0.9303, 0.9284], ["O", 0.6677, 0.3971, 0.6964], ["O", 0.4162, 0.79, 0.6645], ["O", 0.5648, 0.2498, 0.7611], ["O", 0.2133, 0.0603, 0.9507], ["O", 0.4124, 0.3656, 0.8872], ["O", 0.2157, 0.8365, 0.7385], ["O", 0.9279, 0.2228, 0.8192], ["Ge", 0.8913, 0.8705, 0.9318], ["O", 0.4727, 0.9265, 0.4664], ["O", 0.3723, 0.5405, 0.8245], ["O", 0.5176, 0.0116, 0.6563], ["O", 0.832, 0.8149, 0.7249], ["O", 0.9272, 0.4585, 0.4603], ["O", 0.0072, 0.9018, 0.7695], ["O", 0.2424, 0.2725, 0.9116], ["O", 0.3521, 0.1552, 0.7625], ["O", 0.173, 0.1217, 0.5355], ["Ge", 0.2392, 0.2224, 0.5646], ["O", 0.784, 0.9765, 0.9456], ["Ge", 0.171, 0.9464, 0.9232], ["Ge", 0.6384, 0.9603, 0.6343], ["O", 0.9726, 0.6576, 0.5084], ["Ge", 0.4014, 0.5276, 0.7354], ["O", 0.7983, 0.4192, 0.8877], ["O", 0.7341, 0.2714, 0.6075], ["Ge", 0.4237, 0.6417, 0.541], ["O", 0.4225, 0.3104, 0.8179], ["O", 0.3687, 0.6664, 0.7485], ["O", 0.0291, 0.8646, 0.6856], ["O", 0.6805, 0.0398, 0.5953], ["O", 0.6164, 0.8178, 0.6249], ["O", 0.9587, 0.8484, 0.4545], ["O", 0.6431, 0.3549, 0.947], ["O", 0.3646, 0.4109, 0.4493], ["O", 0.6702, 0.1628, 0.6952], ["O", 0.4199, 0.6615, 0.5915], ["Ge", 0.6659, 0.2804, 0.7267], ["Ge", 0.986, 0.1128, 0.8468], ["O", 0.3535, 0.2786, 0.533], ["O", 0.1692, 0.5825, 0.5712], ["O", 0.5939, 0.8666, 0.54], ["O", 0.1947, 0.9352, 0.8731], ["Ge", 0.2628, 0.0098, 0.6143], ["Ge", 0.9407, 0.5036, 0.7906], ["Ge", 0.4846, 0.4515, 0.8154], ["Ge", 0.3012, 0.0164, 0.7535], ["Ge", 0.8224, 0.6598, 0.7272], ["Ge", 0.3578, 0.3585, 0.9356], ["O", 0.8219, 0.2059, 0.9213], ["O", 0.7013, 0.2503, 0.8286], ["O", 0.4311, 0.2682, 0.9648], ["O", 0.8158, 0.4345, 0.8038], ["Ge", 0.0929, 0.2631, 0.9184], ["O", 0.3338, 0.8917, 0.5937], ["Ge", 0.6808, 0.7486, 0.5334], ["O", 0.5768, 0.6259, 0.5307], ["Ge", 0.7152, 0.7063, 0.6236], ["Ge", 0.8004, 0.1922, 0.7952], ["O", 0.8908, 0.0224, 0.7213]]}, "definitions": "The barrier for holes is the channel's valence edge less the insulator's, and that for electrons is the insulator's conduction edge less the channel's. By our own rule, the glass's valence edge passes over one filled level for every 20 anions, which in oxides usually puts it 0.2 to 0.7 eV under the highest, and with nitrogen can put it further. Its conduction edge passes over up to as many empty levels that are spread over fewer than ten atoms.", "run_times": ["r²SCAN and HSE06 on the channel's crystal in our DFT code (8 atoms): 322 s on 16 vCPUs (Intel Xeon).", "melt, quench and vibrations of the glass with PET-MAD, 6 runs (114 atoms): 2,234 to 2,953 s each on 4 vCPUs (AMD EPYC).", "r²SCAN relaxation of the glass in our DFT code, 6 runs (114 atoms): 148 to 634 s each on 16 vCPUs (AMD EPYC, Intel Xeon).", "levels of the glass in our DFT code, once with HSE06 and twice with dielectric-dependent PBE0, 6 runs (114 atoms): 408 to 4,064 s each on 16 vCPUs (AMD EPYC, Intel Xeon).", "melt and quench of the insulator on the channel with PET-MAD, 10 runs (256 atoms): 1,246 to 1,752 s each on 16 vCPUs (AMD EPYC, Intel Xeon).", "r²SCAN relaxation of the stack in our DFT code, 10 runs (256 atoms): 335 to 808 s each on 16 vCPUs (AMD EPYC, Intel Xeon)."]}